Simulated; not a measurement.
{"series": "Scattering at the faces of Cu (fcc), with about 8 O atoms on each nm², laid at random and annealed", "what_changes": "the face", "about": "These values are gathered from the members' own records, and the series may have further members that aren't given here. A pair of members is compared in the methods that have both. The methods disagree on it if two put it in opposite orders, each by more than any stated margin, and it's otherwise too close to tell if one is within that margin. Signs are counted likewise. A percentage is null where the mean size is within the margin. Agreement between methods doesn't show that they're right.", "quantities": [{"quantity": "drift_lost", "methods_and_checks": ["Plane-wave PAW DFT in the DFT code gave the probabilities with which the face reflects each Bloch state at the Fermi level of a half-infinite crystal into each other one. Boltzmann's equation then gave what that costs a current along the face, with the crystal's own band velocities and one mean free path for all states. Nothing is fitted. Structures were relaxed in r²SCAN (with rVV10 under a sheet), in cells about 1 nm wide, but for steps and ordered layers. A learned potential first relaxed any defects and roughness, and annealed or melted any cover that was laid at random, which may have ordered. All methods share those structures. Faces and their endings were chosen by their geometry, and not by their energies. drift_lost is 0 for a face that keeps every electron's velocity along it, and 1 for a diffuse one, and it passes 1 where electrons are turned back. One minus it is the specularity that gives a thick film the same resistivity under Fuchs' boundary condition on this crystal's own Fermi surface. That isn't the one that the free-electron formula would fit, nor the share that keeps its wavevector. The added resistivity times the thickness is for one such face on a film that is much thicker than the mean free path, and doesn't depend on that path. Both are means over the current's directions in the face, unless one is named. A point defect's cross-section is the rise in drift_lost over the flat bare face's, times the area for each defect. The atoms are frozen. Left out are roughness on scales beyond the cell, any conduction by surface states or by a covering layer itself, collisions while an electron lingers at the face, and a thin film's own quantised bands. This method missed its lab check. The main method differed from 14 measured rises in resistivity of thin single-crystal films, of 6 elemental metals, by a factor of 1.8 on average (all too low), with a guessed roughness or cover and the other face diffuse. In the one magnet it was over fourfold too low. It differed from 12 measured effects of covering or roughening a face by a factor of 2.0 on average, and on differences between one metal's covers did hardly better than predicting none. Nearly all of those measurements are from one laboratory. No compound has a firm check. Earlier calculations of scattering at faces missed too. For adsorbates in eight small cells, a cutoff of 570 eV, a thicker slab and a denser self-consistent mesh each moved drift_lost by at most 1.5%, four times the summed k-points by at most 3% (but one bare face's by 7%), and a deeper and finer relaxation by at most 6%. Cells 1.5 times as wide moved it by at most 3% for four rough faces and by +13% for an oxidised one, and raised four lone adsorbates' cross-sections by 0 to 23%. A smearing of 0.2 eV can itself change a face's reflections. Quantum wave packets, in tight-binding models fitted to DFT, were run on wide unrelaxed films 4 to 10 nm thick, with a lifetime of 15 fs. Their rise over the bulk's resistivity was the following multiple of this model's for the same finite film: 1.07 to 1.4 for rough Cu(111) and Cu(100), 1.4 to 1.6 for rough Rh(111), 1.6 to 2.4 for rough Mo(100), 0.8 to 0.9 for flat Cu(111), 1.2 to 1.3 for flat Rh(111), and 1.6 to 1.9 for flat Mo(100). On flat Cu(100) they gave a rise of 2 to 4%, where this model gives under 0.5%."], "members": [{"member": "Cu(111)", "note": "Its two samples' drift_lost differs by 0.07.", "r²SCAN": 0.743, "PBEsol": 0.739, "LAK": 0.752}, {"member": "Cu(100)", "r²SCAN": 0.77, "PBEsol": 0.766, "LAK": 0.775}, {"member": "Cu(110)", "note": "Its two samples' drift_lost differs by 0.12.", "r²SCAN": 0.423, "PBEsol": 0.425, "LAK": 0.426}], "agreement": {"margin": 0.02, "all methods": {"on_each_member's_sign": {"agree": 3, "disagree": 0}, "on_each_pair's_order": {"agree": 3, "disagree": 0}}, "PBEsol against r²SCAN": {"on_each_member's_sign": {"agree": 3, "disagree": 0}, "on_each_pair's_order": {"agree": 3, "disagree": 0}, "mean_difference": -0.002, "mean_absolute_difference_as_percent_of_the_mean_size": 0.5, "mean_absolute_difference_in_changes_between_members_as_percent_of_their_mean_size": 1.7}, "LAK against r²SCAN": {"on_each_member's_sign": {"agree": 3, "disagree": 0}, "on_each_pair's_order": {"agree": 3, "disagree": 0}, "mean_difference": 0.00567, "mean_absolute_difference_as_percent_of_the_mean_size": 0.9, "mean_absolute_difference_in_changes_between_members_as_percent_of_their_mean_size": 1.7}}}, {"quantity": "one face's added resistivity times the film's thickness, in µΩ cm nm", "methods_and_checks": ["Plane-wave PAW DFT in the DFT code gave the probabilities with which the face reflects each Bloch state at the Fermi level of a half-infinite crystal into each other one. Boltzmann's equation then gave what that costs a current along the face, with the crystal's own band velocities and one mean free path for all states. Nothing is fitted. Structures were relaxed in r²SCAN (with rVV10 under a sheet), in cells about 1 nm wide, but for steps and ordered layers. A learned potential first relaxed any defects and roughness, and annealed or melted any cover that was laid at random, which may have ordered. All methods share those structures. Faces and their endings were chosen by their geometry, and not by their energies. drift_lost is 0 for a face that keeps every electron's velocity along it, and 1 for a diffuse one, and it passes 1 where electrons are turned back. One minus it is the specularity that gives a thick film the same resistivity under Fuchs' boundary condition on this crystal's own Fermi surface. That isn't the one that the free-electron formula would fit, nor the share that keeps its wavevector. The added resistivity times the thickness is for one such face on a film that is much thicker than the mean free path, and doesn't depend on that path. Both are means over the current's directions in the face, unless one is named. A point defect's cross-section is the rise in drift_lost over the flat bare face's, times the area for each defect. The atoms are frozen. Left out are roughness on scales beyond the cell, any conduction by surface states or by a covering layer itself, collisions while an electron lingers at the face, and a thin film's own quantised bands. This method missed its lab check. The main method differed from 14 measured rises in resistivity of thin single-crystal films, of 6 elemental metals, by a factor of 1.8 on average (all too low), with a guessed roughness or cover and the other face diffuse. In the one magnet it was over fourfold too low. It differed from 12 measured effects of covering or roughening a face by a factor of 2.0 on average, and on differences between one metal's covers did hardly better than predicting none. Nearly all of those measurements are from one laboratory. No compound has a firm check. Earlier calculations of scattering at faces missed too. For adsorbates in eight small cells, a cutoff of 570 eV, a thicker slab and a denser self-consistent mesh each moved drift_lost by at most 1.5%, four times the summed k-points by at most 3% (but one bare face's by 7%), and a deeper and finer relaxation by at most 6%. Cells 1.5 times as wide moved it by at most 3% for four rough faces and by +13% for an oxidised one, and raised four lone adsorbates' cross-sections by 0 to 23%. A smearing of 0.2 eV can itself change a face's reflections. Quantum wave packets, in tight-binding models fitted to DFT, were run on wide unrelaxed films 4 to 10 nm thick, with a lifetime of 15 fs. Their rise over the bulk's resistivity was the following multiple of this model's for the same finite film: 1.07 to 1.4 for rough Cu(111) and Cu(100), 1.4 to 1.6 for rough Rh(111), 1.6 to 2.4 for rough Mo(100), 0.8 to 0.9 for flat Cu(111), 1.2 to 1.3 for flat Rh(111), and 1.6 to 1.9 for flat Mo(100). On flat Cu(100) they gave a rise of 2 to 4%, where this model gives under 0.5%."], "members": [{"member": "Cu(111)", "note": "Its two samples' drift_lost differs by 0.07.", "r²SCAN": 8.66, "PBEsol": 8.54, "LAK": 8.83}, {"member": "Cu(100)", "r²SCAN": 8.79, "PBEsol": 8.78, "LAK": 8.83}, {"member": "Cu(110)", "note": "Its two samples' drift_lost differs by 0.12.", "r²SCAN": 5.57, "PBEsol": 5.57, "LAK": 5.62}], "agreement": {"margin": 0.3, "all methods": {"on_each_member's_sign": {"agree": 3, "disagree": 0}, "on_each_pair's_order": {"agree": 2, "disagree": 0, "too_close_to_tell": 1}}, "PBEsol against r²SCAN": {"on_each_member's_sign": {"agree": 3, "disagree": 0}, "on_each_pair's_order": {"agree": 2, "disagree": 0, "too_close_to_tell": 1}, "mean_difference": -0.0433, "mean_absolute_difference_as_percent_of_the_mean_size": 0.6, "mean_absolute_difference_in_changes_between_members_as_percent_of_their_mean_size": 3.7}, "LAK against r²SCAN": {"on_each_member's_sign": {"agree": 3, "disagree": 0}, "on_each_pair's_order": {"agree": 2, "disagree": 0, "too_close_to_tell": 1}, "mean_difference": 0.0867, "mean_absolute_difference_as_percent_of_the_mean_size": 1.1, "mean_absolute_difference_in_changes_between_members_as_percent_of_their_mean_size": 4.0}}}]}